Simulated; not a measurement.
{"formula": "YZr2Zn2", "space_group": "Cmcm", "property": "orbital make-up of the electronic states", "method": {"name": "r²SCAN, with Löwdin's projections of the states", "program": "our DFT code", "known_error": "In our tests on 61 crystals, our DFT code and VASP agreed within 0.05 eV on a centre and 1 point on a share nine times in ten, but another choice of orbitals often changes a share by 10 to 60% of itself, and typically moves a centre by 0.1 eV, or by 0.3 for an early metal's d and 0.7 for a metal's p."}, "notes": ["Our DFT code projects the states on free atoms' orbitals, made orthogonal by Löwdin's method, and our own script averages over energy, so counts and shares are approximate.", "A shell's centre is the mean energy of the middle 80% of its filled states, over all its element's atoms, and its marks are the means around their 10% and 90% points. Its count includes its share of the bonds, so a formally empty shell has one too.", "In our tests against measurement (in arXiv:1505.05245 and arXiv:2007.11150), r²SCAN put the d states of Zn and Cd 1.6 to 3.2 eV too high.", "Energies are from the Fermi level, and states are counted down to −17 eV. A shell may have gaps between its marks, so its centre is a mean and needn't be a level. Weight in a distant band can pull a mark far out, and the centre too.", "Densities of states are of both spins, and are converged to about 5%, except beside narrow peaks and in dips. Those at the Fermi level are averaged over about 0.1 eV, so beside a steep edge they take in its tail.", "The rest of the states lies in shells that aren't named, such as most elements' outer s, or in no orbital, as between the atoms. Most metals' empty p shells aren't projected on, so their neighbours' counts and shares take in part of that weight.", "The d shell of Y is wide enough to take in part of the neighbours' states, so its weight in the filled states and at the Fermi level can be too high."], "structure": {"cell": {"a": 3.362, "b": 25.374, "c": 4.894}, "sites": [["Y", "4c", 0, 0.1464, 0.25], ["Zr", "4c", 0, 0.7676, 0.25], ["Zr", "4c", 0, 0.9547, 0.25], ["Zn", "4c", 0, 0.365, 0.25], ["Zn", "4c", 0, 0.5473, 0.25]], "relaxed_in": "r²SCAN", "starting_structure": "a calculated one from the Alexandria database"}, "values": {"filled_shells": {"Y 4d": {"electrons_per_atom": 2.5, "centre_eV": -1.82, "lower_mark_eV": -4.8, "upper_mark_eV": -0.4}, "Zr 4d": {"electrons_per_atom": 3.3, "centre_eV": -1.44, "lower_mark_eV": -3.8, "upper_mark_eV": -0.3}, "Zn 3d": {"electrons_per_atom": 9.9, "centre_eV": -7.28, "lower_mark_eV": -7.4, "upper_mark_eV": -7.1}}, "states_at_the_fermi_level_per_eV_per_atom": 0.69, "mean_states_per_eV_per_atom_in_ranges_from_the_fermi_level": {"−1.5 to 0 eV": 0.83, "−0.3 to 0 eV": 0.62, "0 to 0.3 eV": 0.54, "0 to 1.5 eV": 0.86}, "shares_at_the_fermi_level_percent": {"Zr 4d": 57, "Y 4d": 24, "Zn 3d": 1, "the rest": 18}, "states_at_the_fermi_level_per_eV_per_atom_of_its_element": {"Y 4d": 0.84, "Zr 4d": 0.99, "Zn 3d": 0.014}}, "ground_state": {"method": "r²SCAN", "program": "our DFT code", "energy_above_hull_meV_per_atom": 48, "magnetic_order": "none"}, "notes_on_the_results": {"notes": ["Within 1.5 eV of the Fermi level the density of states, per eV and atom and averaged over about 0.1 eV, is highest (1.33) at +0.85 eV. Within 1.5 eV of the Fermi level it is lowest (0.41) at +0.25 eV."]}, "run_times": {"this_property": ["Our DFT code, r²SCAN single point with density of states (10 atoms, 847 k-points, 5,600-point k-mesh for the density of states): 86 s on 16 vCPUs (AMD EPYC)."]}}